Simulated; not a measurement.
{"reaction": "TeMe(NH2) → TeMe + NH2", "what": "Loss of NH2 from amido(methyl)tellurium as a radical, in the gas", "ligands": {"Me": "methyl", "NH2": "amido"}, "about": "Each species is calculated as one uncharged molecule in vacuum, in its lowest form found, whatever its form in a real solid, liquid or vapour. Molecules are chosen to fill series, and some have never been made.", "series": ["Loss of NH2 from MMe(NH2) as a radical, in the gas", "Loss of X from TeMeX as a radical, in the gas", "Loss of NH2 from Te(NH2)Z as a radical, in the gas"], "method": {"program": "The DFT code, in Gaussian basis sets, with all electrons and scalar relativity (X2C).", "structures": "Shapes, conformers and spins were searched with the learned potential OrbMol-v2. The lowest few of each spin were then relaxed in PBE0-D3(BJ), which also gave the harmonic vibrations. That used x2c-TZVPPall on C and H, and the energies' basis on other atoms.", "energies": "Single points on those structures, each with a search for lower electronic states, in x2c-TZVPPall (quadruple zeta from K on) with added diffuse functions, and with no counterpoise correction. Open shells are unrestricted, and so is a singlet where that lowers it. Each species has the spin that is lowest in ωB97M-V, which is the main method. ωB97M(2) is a double hybrid.", "CCSD(T)": "On restricted Hartree–Fock orbitals, in x2c-TZVPPall, plus MP2's change on going to x2c-QZVPPall with added diffuse functions. Hf to Hg instead have cc-pwCVTZ-PP and cc-pwCVQZ-PP, with core potentials. The valence is correlated, with any shells just under it, and the rest is frozen. It isn't extrapolated to a complete basis.", "thermal_terms": "An ideal gas at 1 bar, of rigid rotors with PBE0-D3(BJ)'s unscaled harmonic vibrations. The entropy of modes under about 100 cm⁻¹ is damped by Grimme's formula. Only one conformer counts, so entropies and free energies of floppy molecules are rough. All the methods share these terms, and the spin–orbit shift.", "charges_and_bond_orders": "Intrinsic charges and spin populations come from the DFT code's own form of intrinsic atomic orbitals, and bond orders are Wiberg–Mayer indices in similar orbitals.", "spin_orbit_coupling": "Its shift is that of self-consistent two-component PBE0, in a triple-zeta basis with spin–orbit core potentials on heavy atoms. A light degenerate radical has its first-order lowering instead, and a free F, Cl or Br atom has its hydride's shift plus that lowering (an atom's from the DFT code's built-in PBE atom)."}, "check_against_measurements": "This reaction counts as unchecked, as the check had too few cases like it. On 36 measured main-group bond enthalpies (nearly all to H, halogens or alkyls, and none of them to Ga or In), ωB97M-V is off by a mean of 10 kJ/mol (3.1%), and passes the marks that were set beforehand.", "check_of_the_search": "Of 139 random reactions that were searched again, with 2.5 times the effort and other random starts, 0 of 263 species and 2 of 32 saddles came out over 4 kJ/mol lower. The largest fall in a barrier was 41 kJ/mol (13%). The reaction enthalpies moved by a mean of 0.1 kJ/mol (0.04%). That leaves out 1 whose repeat hadn't ended.", "doubts": ["TeMe has a degenerate ground state, whose spin–orbit lowering (about 22 kJ/mol to first order) is treated only roughly, and may be missed in part or wholly. Every method shares that error."], "products_less_reactants": {"enthalpy_at_298_K_kJ_per_mol": {"ωB97M-V": 215.1, "PBE0-D3(BJ)": 213.9, "r²SCAN-D4": 203.6, "ωB97M(2)": 223.8, "CCSD(T)": 216.4}, "agreement": "The 5 values agree on its sign. They span 20 kJ/mol, or 9% of ωB97M-V's.", "its_parts_kJ_per_mol": {"ωB97M-V electronic energy": 255.6, "spin–orbit shift": -23.2, "PBE0-D3(BJ) zero-point energy": -22.4, "heating to 298 K": 5.0}, "PBE0-D3(BJ)_entropy_at_298_K_J_per_mol_K": 144, "ωB97M-V_Gibbs_energy_at_1_bar_kJ_per_mol": {"298 K": 172, "500 K": 142, "700 K": 113}, "D3(BJ)_dispersion's_part_of_PBE0's_value_kJ_per_mol": 5.4}, "the_broken_bond_in_PBE0-D3(BJ)": {"ligand": "NH2", "distances_Å": {"Te–N": 2.029}, "bond_order": 0.94, "relaxed_force_constant_N_per_m": 246, "ligand's_intrinsic_charge_e": -0.29, "ligand's_Bader_charge_e": -0.43, "electronic_energy_to_part_the_unrelaxed_fragments_kJ_per_mol": 256, "their_relaxation_afterwards_kJ_per_mol": {"the rest": 0, "the ligand": -2}}, "ceilings_on_the_rate": {"method": "A rough ceiling, as no path was searched: the equilibrium constant, times the rate at which the two products would rejoin if every collision of hard spheres 5 Å across did so, and at most kT/h. A barrier to rejoining, a change of spin or the need to line up makes the real rate lower, perhaps by powers of ten. It's the forward rate alone, in the high-pressure limit, so a small molecule at a reactor's pressure can be far slower, and a surface far faster. The rates aren't checked against measurements, and an error of 10 kJ/mol changes one 8-fold at 300 °C. The methods share their entropies, whose error can be tenfold too, and isn't in the spread.", "200 °C": {"log10_of_the_rate_per_s": {"ωB97M-V": -6.1, "PBE0-D3(BJ)": -6.0, "r²SCAN-D4": -4.9, "ωB97M(2)": -7.1, "CCSD(T)": -6.3}, "spread_across_methods_in_powers_of_ten": 2.2, "in_ωB97M-V": {"set_by": "the products' parting", "ΔH_kJ_per_mol": 215, "log10_of_the_prefactor_of_exp(−ΔH/RT)_per_s": 17.6}}, "300 °C": {"log10_of_the_rate_per_s": {"ωB97M-V": -2.0, "PBE0-D3(BJ)": -1.9, "r²SCAN-D4": -1.0, "ωB97M(2)": -2.8, "CCSD(T)": -2.1}, "spread_across_methods_in_powers_of_ten": 1.8, "in_ωB97M-V": {"set_by": "the products' parting", "ΔH_kJ_per_mol": 214, "log10_of_the_prefactor_of_exp(−ΔH/RT)_per_s": 17.5}}, "400 °C": {"log10_of_the_rate_per_s": {"ωB97M-V": 0.9, "PBE0-D3(BJ)": 1.0, "r²SCAN-D4": 1.8, "ωB97M(2)": 0.2, "CCSD(T)": 0.8}, "spread_across_methods_in_powers_of_ten": 1.6, "in_ωB97M-V": {"set_by": "the products' parting", "ΔH_kJ_per_mol": 214, "log10_of_the_prefactor_of_exp(−ΔH/RT)_per_s": 17.5}}}, "species": [{"species": "TeMe(NH2)", "name": "amido(methyl)tellurium", "formula": "CH5NTe", "spin": "singlet", "starts_relaxed": {"by the learned potential": 24, "by DFT, until clearly higher": 4}, "in_PBE0-D3(BJ)": {"bonds_to_the_centre": [{"ligand": "Me", "count": 1, "distances_Å": {"Te–C": 2.129}, "bond_order": 0.98, "relaxed_force_constant_N_per_m": 223, "ligand's_intrinsic_charge_e": -0.15}, {"ligand": "NH2", "count": 1, "distances_Å": {"Te–N": 2.029}, "bond_order": 0.94, "relaxed_force_constant_N_per_m": 246, "ligand's_intrinsic_charge_e": -0.29}], "angles_degrees": {"C–Te–N": [94]}, "centre's_charge_e": {"intrinsic": 0.44, "Bader": 0.64}, "dipole_moment_D": 0.33, "highest_filled_level_eV": -5.85, "orbital_gap_eV": 4.91, "zero_point_energy_kJ_per_mol": 163.9, "entropy_at_298_K_J_per_mol_K": 313, "strongest_harmonic_infrared_bands_[cm⁻¹,km/mol]": [[277, 28], [538, 28], [557, 33], [745, 40], [3648, 26]], "atoms_Å": "Te 0.000 0.000 0.000; C -0.345 1.045 -1.823; H -1.405 1.016 -2.059; H 0.223 0.537 -2.603; H 0.002 2.070 -1.721; N -1.184 1.230 1.098; H -1.937 0.706 1.523; H -0.649 1.671 1.833"}}, {"species": "TeMe", "name": "methyltellurium", "formula": "CH3Te", "spin": "doublet", "⟨S²⟩_in_ωB97M-V": 0.753, "starts_relaxed": {"by the learned potential": 16, "by DFT, until clearly higher": 3}, "in_PBE0-D3(BJ)": {"bonds_to_the_centre": [{"ligand": "Me", "count": 1, "distances_Å": {"Te–C": 2.135}, "bond_order": 1.03, "relaxed_force_constant_N_per_m": 219, "ligand's_intrinsic_charge_e": -0.12}], "centre's_charge_e": {"intrinsic": 0.12, "Bader": 0.19}, "centre's_intrinsic_spin_population": 1.0, "dipole_moment_D": 1.29, "highest_filled_level_eV": -5.91, "orbital_gap_eV": 2.19, "zero_point_energy_kJ_per_mol": 91.1, "entropy_at_298_K_J_per_mol_K": 263, "strongest_harmonic_infrared_bands_[cm⁻¹,km/mol]": [[441, 16], [544, 4], [1250, 7], [1456, 10], [3070, 5]], "atoms_Å": "Te 0.000 0.000 0.000; C -0.967 1.304 1.387; H -1.546 2.053 0.854; H -0.231 1.764 2.041; H -1.639 0.683 1.980"}}, {"species": "NH2", "name": "aminyl radical", "formula": "H2N", "smiles": "[NH2]", "spin": "doublet", "⟨S²⟩_in_ωB97M-V": 0.753}], "run_times": ["search over shapes, conformers and spins, with the learned potential OrbMol-v2, 3 runs (3 to 8 atoms): 13 to 28 s each on 4 vCPUs (AMD EPYC).", "PBE0-D3(BJ) relaxations and vibrations, in the DFT code, 3 runs (3 to 8 atoms): 11 to 163 s each on 4 vCPUs (AMD EPYC).", "single points in four functionals, with PBE0's charges and bond orders, in the DFT code, 3 runs (3 to 8 atoms): 13 to 60 s each on 4 vCPUs (AMD EPYC).", "PBE0 single points without and with spin–orbit coupling, in the DFT code, 3 runs (3 to 8 atoms): 6 to 15 s each on 4 vCPUs (AMD EPYC).", "CCSD(T) in a triple-zeta basis, and MP2 in a quadruple-zeta one, in the DFT code, 2 runs (5 to 8 atoms): 21 to 40 s each on 8 vCPUs (AMD EPYC).", "CCSD(T) in a triple-zeta basis, and MP2 in a quadruple-zeta one, in the DFT code (3 atoms): 6 s on 4 vCPUs (AMD EPYC).", "PBE0-D3(BJ) single points of the two unrelaxed fragments, in the DFT code (5 atoms): 13 s on 4 vCPUs (AMD EPYC)."]}